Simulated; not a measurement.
{"formula": "Ni2RhPt8", "space_group": "P-1", "property": "electric field gradients and quadrupole couplings", "method": {"name": "r²SCAN", "program": "our DFT code", "known_error": "These runs use our DFT code's usual PAW data, as the ground state did."}, "notes": ["The gradients are for atoms at rest. Vzz is the tensor's principal value of largest size. A coupling is the size of eQVzz/h, for the isotope's tabulated quadrupole moment Q (Stone, IAEA, INDC(NDS)-0833, 2021). A site's number counts its element's sites in the structure's order.", "Spin–orbit coupling is left out, which can move the gradients at and beside Pt. In our tests it moved some heavy elements' by next to nothing, and Bi's in Bi₂Se₃ by over half.", "The gradients are those of the magnetic state, whose order, uneven filling of the orbitals or slight distortion can give a site a gradient or an asymmetry that the structure's symmetry forbids. Where it makes a site's atoms differ, the largest is given. An NQR line leaves out the hyperfine field of that order, which would split it.", "The remaining notes are on the crystal's structure and ground state.", "The magnetic orders were compared without spin–orbit coupling, which is strong on Rh, and can change which is lowest.", "r²SCAN can give a metal moments that are too large, or that the real one lacks, and can choose the wrong order."], "caution": "Some of these results are doubtful; see the notes after them.", "values": {"sites": {"Ni": {"Vzz_1e21_V_per_m2": 1.66, "asymmetry": 0.87, "isotope": "61Ni", "quadrupole_coupling_size_MHz": 6.51, "highest_NQR_line_MHz": 3.64}, "Rh": {"Vzz_1e21_V_per_m2": 1.52, "asymmetry": 0.5}, "Pt1": {"Vzz_1e21_V_per_m2": 1.4, "asymmetry": 1.0}, "Pt2": {"Vzz_1e21_V_per_m2": -1.88, "asymmetry": 0.8, "Vzz_axis": "at 53° to its shortest bond (to Pt)"}, "Pt3": {"Vzz_1e21_V_per_m2": 2.38, "asymmetry": 0.58, "Vzz_axis": "along its bonds to Ni and Pt"}, "Pt4": {"Vzz_1e21_V_per_m2": -1.93, "asymmetry": 0.72, "Vzz_axis": "at 60° to its shortest bond (to Pt)"}}}, "structure": {"cell": {"a": 4.74, "b": 6.121, "c": 6.122, "alpha": 107.25, "beta": 104.58, "gamma": 97.84}, "sites": [["Ni", "2i", 0.0906, 0.8181, 0.3643], ["Rh", "1a", 0, 0, 0], ["Pt", "2i", 0.1792, 0.6311, 0.7223], ["Pt", "2i", 0.2696, 0.4516, 0.0905], ["Pt", "2i", 0.3503, 0.2573, 0.4519], ["Pt", "2i", 0.4563, 0.0899, 0.8146]], "relaxed_in": "r²SCAN", "starting_structure": "a calculated one from the Alexandria database"}, "ground_state": {"method": "r²SCAN", "program": "our DFT code", "energy_above_hull_meV_per_atom": 27, "magnetic_order": "ferromagnetic"}, "notes_on_the_results": {"notes": ["By Löwdin's projections in our DFT code, Pt2's d orbitals hold 8.96 electrons, and dxy + dx²−y² − (dxz + dyz)/2 − dz² is 0.00, with z along the axis of Vzz; Pt3's d orbitals hold 8.97 electrons, and dxy + dx²−y² − (dxz + dyz)/2 − dz² is −0.04, with z along the axis of Vzz; Pt4's d orbitals hold 8.96 electrons, and dxy + dx²−y² − (dxz + dyz)/2 − dz² is +0.02, with z along the axis of Vzz. These counts move charge from anions to cations, so they compare only between sites with like neighbours, and to about 0.03 electron. A positive imbalance makes Vzz more positive, but uneven p orbitals, which aren't counted, often outweigh it.", "The gradient at Pt1, Pt2, Pt3 and Pt4 is what is left of large parts that cancel.", "The gradient at Ni is less sure than the known error says. In our repeats of gradients over 0.3 × 10²¹ V/m² that passed our other checks, our DFT code's and VASP's sizes differed by over a quarter at 17 of 48 sites of Ni, against 4% of the sites of most other elements.", "At Ni and Rh, a coarser mesh of k-points may change the gradient by up to a quarter, or by 0.04 × 10²¹ V/m² where it is small.", "We haven't compared a gradient at Pt1, Pt2, Pt3 and Pt4 with measurement, so the known error doesn't cover it.", "Where the asymmetry is near 1, Vzz's sign and axis say little."]}, "run_times": {"this_property": ["Our DFT code, r²SCAN single point with electric field gradients (11 atoms, 1,260 k-points, spin-polarised): 3.8 min on 16 vCPUs (Intel Xeon).", "Our DFT code, r²SCAN single point with electric field gradients on a coarser k-mesh as a check (11 atoms, 616 k-points, spin-polarised): 1.9 min on 16 vCPUs (Intel Xeon).", "Our DFT code, r²SCAN single point (11 atoms, 640 k-points, spin-polarised): 5.2 min on 16 vCPUs (Intel Xeon).", "Together these used 2.9 vCPU-hours."]}}